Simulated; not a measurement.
{"formula": "MnNb2O6", "space_group": "Pbcn", "property": "relaxed structure and ground state", "method": {"name": "r²SCAN", "program": "dft", "in_general": "The crystal is relaxed with density functional theory in a plane-wave PAW code, using r²SCAN, a meta-GGA functional, with spin. DFT starts from a learned potential's guess (PET-MAD or PET-OMat) where that lies near the starting structure, and from the starting structure too where the guess goes far. A few collinear magnetic orders are tried wherever a moment survives, and the relaxation keeps the starting symmetry unless such an order lowers it. All this is at 0 K, for perfectly ordered crystals, without zero-point energy, spin–orbit coupling, a Hubbard U or long-range dispersion forces."}, "caution": "Some of these results are doubtful; see the notes after them.", "values": {"volume_Å3_per_atom": 11.69, "density_g_per_cm3": 5.32, "formation_energy_eV_per_atom": -2.757, "cohesive_energy_eV_per_atom": 6.44, "band_gap_eV": 2.08, "least_direct_gap_eV": 2.1, "magnetic_order": "antiferromagnetic", "net_spin_moment_μB_per_formula_unit": 0.0, "largest_atomic_spin_moment_μB": 4.11}, "structure": {"cell": {"a": 14.393, "b": 5.767, "c": 5.07}, "sites": [["Mn", "4c", 0, 0.175, 0.25], ["Nb", "8d", 0.1616, 0.3182, 0.7571], ["O", "8d", 0.0809, 0.1167, 0.9071], ["O", "8d", 0.0977, 0.3987, 0.437], ["O", "8d", 0.2443, 0.3735, 0.0856]], "relaxed_in": "r²SCAN", "starting_structure": "a measured one from the Crystallography Open Database", "before_relaxation": {"space_group": "Pbcn", "cell": {"a": 14.424, "b": 5.761, "c": 5.084}, "sites": [["Mn", "4c", 0, 0.1903, 0.25], ["Nb", "8d", 0.1616, 0.3206, 0.7478], ["O", "8d", 0.0846, 0.1178, 0.9014], ["O", "8d", 0.0973, 0.3976, 0.4363], ["O", "8d", 0.2445, 0.3752, 0.0819]]}}, "measured": ["Measured at an unlisted temperature: a = 14.424 Å, b = 5.761 Å and c = 5.084 Å (Weitzel, Zeitschrift für Kristallographie 144, 238, 1976; COD 8103682). The relaxed volume is 0.4% smaller. In the measured cell, the relaxed fractional coordinates put every atom within 0.09 Å of its measured place."], "notes_on_the_results": {"notes": ["Relaxed MnNb₂O₆: space group Pbcn, 36 atoms in the primitive cell, 11.69 Å³ per atom, 5.32 g/cm³", "Neighbours: Mn has 6 O (2 at 2.12, 2 at 2.13 and 2 at 2.20 Å) [MnO₆ octahedron, angles 80 to 105°]. Nb has 6 O at 1.81 to 2.31 Å [NbO₆ octahedron, uneven bonds, angles 75 to 106°]. O1 has 1 Nb at 1.81 Å and 2 Mn at 2.12 and 2.20 Å. O2 has 2 Nb at 1.92 and 2.08 Å and 1 Mn at 2.13 Å. O3 has 3 Nb (1 at 1.95, 1 at 2.07 and 1 at 2.31 Å). The shortest Mn–Mn distance is 3.24 Å, Nb–Nb 3.29 Å and Mn–Nb 3.51 Å.", "Formation energy: −2.757 eV per atom, from antiferromagnetic δ-Mn (space group Im-3m, lower in r²SCAN than its usual form), bcc Nb (space group Im-3m) and O₂ molecules.", "Magnetism: antiferromagnetic, with no net moment. Spins are opposed in all of the Mn–Mn pairs at 3.24 Å and in all at 4.52 Å. The spins form alternating (101) layers, 2.4 Å apart. The moments within atomic spheres, whose radii are about 0.4 of each atom's shortest bond and so grow with it, are Mn ±4.11 μB.", "This is the lowest state found from 11 collinear starts. On the structure relaxed from parallel spins, rougher runs with fewer k-points give the states these energies in meV per Mn, by the share of Mn–Mn pairs that are opposed: half at 3.24 Å, half at 4.52 Å, none at 5.77 Å and half at 7.68 Å, −3.3; this order (all at 3.24 Å, all at 4.52 Å, none at 5.77 Å and none at 7.68 Å), −3.1; half at 3.24 Å, half at 4.52 Å, all at 5.77 Å and half at 7.68 Å, −3.0; all at 3.24 Å, all at 4.52 Å, none at 5.77 Å and half at 7.68 Å, −3.0; parallel, 0. With the full k-points, and relaxed only where that promised a gain, this state lies 3.1 meV per Mn below parallel spins. This order promised next to none, so its structure is the one to which the parallel start relaxed. The order that is lowest in the list has no final run to set against this one, so the pattern of the opposed spins is in doubt. The list leaves out further states, from −2.7 up.", "Band gap (r²SCAN): 2.08 eV, indirect, from the zone-boundary point k = (0.5, 0, 0.5) to a point near k = (0.17, 0, 0). The least direct gap is 2.10 eV, at a point near k = (0, 0, 0.36). Here k is in the reciprocal axes of the conventional cell."], "on_the_method": {"caveats": ["This order promised next to none, so its structure is the one to which the parallel start relaxed. The order that is lowest in the list has no final run to set against this one, so the pattern of the opposed spins is in doubt."]}}, "run_times": {"this_calculation": ["The learned potential PET-OMat, first guess at the structure, which DFT may not use (36 atoms): 9 s on 4 vCPUs (AMD EPYC).", "r²SCAN single point, 6 runs (36 atoms, spin-polarised): from 18 s (16 k-points, light settings) to 45 s (18 k-points, light settings) on 4 vCPUs, summing to 3.1 min.", "r²SCAN single point, 11 runs (spin-polarised): from 6 s (36 atoms, 18 k-points, light settings) to 3.3 min (36 atoms, 100 k-points) on 16 vCPUs, summing to 7.8 min.", "r²SCAN relaxation (36 atoms, 24 k-points, spin-polarised, 7 steps): 69 s on 16 vCPUs (Intel Xeon).", "r²SCAN single point with band energies, 2 runs (36 atoms, 100 k-points, spin-polarised): 97 s (bands at 20 k-points) and 2.1 min (bands at 48 k-points) on 16 vCPUs (Intel Xeon).", "Together these used 3.6 vCPU-hours."]}}